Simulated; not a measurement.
{"formula": "Ba4BiS2", "space_group": "Cmcm", "property": "relaxed structure and formation energy", "method": {"name": "r²SCAN+rVV10", "program": "dft", "known_error": "On compounds with a large volume per atom in our tests, it missed measured formation enthalpies by 0.06 eV per atom and volumes by 1.7% on average. Its competing phases and elements may have used any of our builds. Put on one zero, their energies agreed within 0.13 meV per atom in nine of ten, but about one magnetic run in fifty ended in another state."}, "notes": ["A learned potential took the relaxation's first steps, and DFT finished it. No distortion of lower symmetry was looked for, except any that an order of spins or orbitals brings, so the crystal may be unstable against one.", "The hull is built from a list of measured and predicted phases of these elements, in the same method. Most of those were relaxed by a learned potential and then loosely by DFT, which in a few left the potential's cell as it was.", "Without spin–orbit coupling, which lowers free atoms of Tl, Pb, Bi and Po, the cohesive energy is too high.", "A label such as Ba1 counts that element's sites, in the structure's order.", "The formation energy is relative to bcc Ba, rhombohedral Bi and orthorhombic S₈.", "Our list of phases has no other structure of this formula, so none was compared.", "r²SCAN+rVV10 can give a metal moments that are too large, or that the real one lacks, and can choose the wrong order."], "caution": "Some of these results are doubtful; see the notes after them.", "structure": {"cell": {"a": 4.741, "b": 14.951, "c": 15.361}, "sites": [["Ba", "4a", 0, 0, 0], ["Ba", "4c", 0, 0.4409, 0.25], ["Ba", "8f", 0, 0.2672, 0.6195], ["Bi", "4c", 0, 0.1144, 0.25], ["S", "8f", 0, 0.3673, 0.056]], "relaxed_in": "r²SCAN+rVV10", "before_relaxation": {"source": "a calculated one from the Alexandria database", "space_group": "Cmcm", "cell": {"a": 4.778, "b": 15.121, "c": 15.551}, "sites": [["Ba", "4a", 0, 0, 0], ["Ba", "4c", 0, 0.442, 0.25], ["Ba", "8f", 0, 0.2675, 0.6177], ["Bi", "4c", 0, 0.1143, 0.25], ["S", "8f", 0, 0.3672, 0.057]]}}, "values": {"formation_energy_eV_per_atom": -1.786, "energy_above_hull_meV_per_atom": 53, "cohesive_energy_eV_per_atom": 4.3, "band_gap_eV": 0.0, "states_at_fermi_level_per_eV_per_atom": 0.09, "unenhanced_sommerfeld_coefficient_mJ_per_K2_per_mol_of_atoms": 0.21, "density_g_per_cm3": 5.02, "volume_Å3_per_atom": 38.89, "magnetic_order": "ferromagnetic", "kind_of_order_is_decided_in_this_method": false, "net_moment_μB_per_formula_unit": 0.99, "formation_energy_with_spin_orbit_eV_per_atom": -1.782, "band_gap_with_spin_orbit_eV": 0.0, "states_at_fermi_level_with_spin_orbit_per_eV_per_atom": null, "dimensions_of_bonding": 3, "is_polar": false, "nearest_neighbours_Å": {"Ba–S": 3.08, "Ba–Bi": 3.51}, "neighbours": {"Ba1": "4 S at 3.21 Å and 2 Bi at 4.20 Å [BaS₄ square, angles 85 to 95°]", "Ba2": "2 S at 3.18 Å (139° apart) and 2 Bi at 3.51 Å [BaS₂Bi₂, with angles of 85, 105 and 139°]", "Ba3": "3 S (1 at 3.08 and 2 at 3.26 Å) and 2 Bi at 3.57 Å", "Bi": "8 Ba (2 at 3.51, 4 at 3.57 and 2 at 4.20 Å) [1 more Ba at 4.88 Å]", "S": "6 Ba at 3.08 to 3.26 Å [SBa₆ octahedron, angles 86 to 95°]"}, "lowest_mixture_of_other_formulas": [{"formula": "BaS", "space_group": "Fm-3m", "share_of_atoms": 0.571, "formation_energy_eV_per_atom": -2.448, "structure_is_from": "the Materials Project"}, {"formula": "Ba5Bi3", "space_group": "P6_3/mcm", "share_of_atoms": 0.381, "formation_energy_eV_per_atom": -1.155, "structure_is_from": "the Materials Project"}, {"formula": "Ba", "share_of_atoms": 0.048}], "energy_above_that_mixture_meV_per_atom": 53}, "notes_on_the_results": {"notes": ["The values with spin–orbit coupling rest on a further run, with no atom moved and the spins started along c. All the others leave it out. The states vary steeply with energy near the Fermi level, so their average can be far from the density at that level itself.", "The states at the Fermi level are averaged over about 0.1 eV. Its bands overlap so little that this average may be what gives it most of them, so they and the Sommerfeld coefficient are only rough.", "Through its 4 S, Ba1 shares edges with 4 Ba, and corners with 12 Ba (Ba–S–Ba 92 to 178°). Through its 2 S, Ba2 shares corners with 10 Ba (Ba–S–Ba 86 to 171°). Through its 3 S, Ba3 shares edges with 3 Ba, and corners with 9 Ba (Ba–S–Ba 86 to 178°). That count leaves out Bi.", "The relaxed crystal is itself among the listed phases, one from Alexandria.", "The magnetic order is undecided, since a rougher run with opposed spins, which are slight within the atomic spheres, ended near or below parallel spins and wasn't followed up.", "It has no gap, as the valence and conduction bands overlap, by at least 0.10 eV.", "With spin–orbit coupling it has no gap, as the valence and conduction bands, of both spins together, overlap by at least 0.09 eV. Without it there is none, as they overlap by at least 0.04 eV. The two overlaps come from different k-points, so a change in them needn't all be the coupling's.", "Its bands, in r²SCAN+rVV10, touch or overlap only slightly, and that functional can close a real gap."]}, "run_times": {"relaxation_and_ground_state": ["The learned potential PET-MAD, first guess at the structure, which DFT may not use (14 atoms): 16 s on 4 vCPUs (AMD EPYC).", "r²SCAN+rVV10 single point, 7 runs: from 10 s (14 atoms, 80 k-points, light settings) to 93 s (28 atoms, 48 k-points, spin-polarised, light settings) on 4 vCPUs, summing to 5.4 min.", "r²SCAN+rVV10 single point, 3 runs (spin-polarised, light settings): from 8 s (14 atoms, 80 k-points) to 16 s (28 atoms, 40 k-points) on 16 vCPUs (AMD EPYC), summing to 37 s.", "r²SCAN+rVV10 relaxation, 2 runs (14 atoms): 91 s (192 k-points, 3 steps) and 3.5 min (80 k-points, spin-polarised, 6 steps) on 4 vCPUs (Intel Xeon Platinum 8488C).", "r²SCAN+rVV10 relaxation (14 atoms, 192 k-points, spin-polarised, 2 steps): 22 s on 16 vCPUs (AMD EPYC).", "r²SCAN+rVV10 relaxation (14 atoms, 80 k-points, 6 steps): 4 s on one H100 GPU.", "r²SCAN+rVV10 single point with band energies, 2 runs (14 atoms, 192 k-points, spin-polarised): 4 s (bands at 2 k-points) and 5 s (bands at 118 k-points) on one H100 GPU.", "r²SCAN+rVV10 single point with band energies, 3 runs (14 atoms, 192 k-points, spin-polarised): from 29 s (bands at 19 k-points) to 33 s (bands at 8 k-points) on 16 vCPUs (AMD EPYC), summing to 93 s.", "r²SCAN+rVV10 single point with density of states (14 atoms, 48 k-points, 384-point k-mesh for the density of states, spin-polarised): 2.6 min on 4 vCPUs (Intel Xeon Platinum 8488C).", "r²SCAN+rVV10+SOC single point with density of states (14 atoms, 48 k-points, 384-point k-mesh for the density of states): 4.4 min on 16 vCPUs (AMD EPYC).", "r²SCAN+rVV10+SOC single point with band energies (14 atoms, 48 k-points, bands at 12 k-points): 18 min on 4 vCPUs (Intel Xeon Platinum 8488C).", "r²SCAN+rVV10+SOC single point with band energies (14 atoms, 48 k-points, with a search for the band edges over many further k-points): 15 min on 16 vCPUs (AMD EPYC).", "Together these used 7.9 vCPU-hours and 12 s of an H100."]}}